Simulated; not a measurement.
{"material": "amorphous C₉₂H₈ at 2.359 g/cm³", "nominal_atomic_percent": {"C": 92.0, "H": 8.0}, "how_its_cells_were_made": "Learned potentials (NEPs) cooled 6 melts of about 105 atoms (starting temperature 4000 K) at 140 to 560 K/ps, at the stated density. Of several coolings of each, the amorphous one of lowest energy was annealed by the learned potential PET-MAD. The amorphous ones were 4 from NEP89. VASP, in r²SCAN+rVV10 without spin, then relaxed each glass's atoms at 0 K. Springs hindered gas molecules from forming while it was hot. The density is an input. So fast a quench leaves far more dangling bonds than a real film has, and the composition may really crystallise or unmix.", "cell": "Number 3 of 4. One cell's values scatter about the glass's.", "atoms_in_the_cell": {"C": 100, "H": 10}, "structure": {"method": "A learned potential's quench, last relaxed in r²SCAN+rVV10 by our DFT code.", "cubic_cell_side_angstrom": 9.482, "positions_angstrom": {"C": [[2.65, 0.67, 8.58], [4.8, 4.11, 2.94], [6.74, 0.15, 5.2], [7.67, 0.3, 2.95], [3.55, 2.58, 5.67], [7.79, 8.38, 2.96], [6.09, 0.9, 6.16], [8.7, 2.06, 6.27], [0.88, 8.0, 7.4], [7.25, 0.95, 4.09], [8.64, 6.56, 6.88], [3.26, 6.06, 4.61], [2.6, 4.89, 1.08], [0.01, 2.43, 5.19], [7.89, 5.42, 6.75], [7.34, 2.13, 8.46], [4.11, 6.48, 3.6], [1.25, 8.61, 6.2], [8.61, 0.18, 7.79], [7.53, 7.63, 4.09], [6.94, 4.35, 0.22], [6.41, 7.79, 8.58], [0.83, 1.22, 4.86], [7.11, 2.35, 3.91], [6.47, 4.68, 4.96], [6.5, 5.61, 6.24], [6.42, 3.14, 4.94], [1.75, 4.01, 5.21], [7.58, 5.0, 3.98], [2.94, 4.67, 4.81], [1.42, 0.82, 9.26], [4.02, 3.87, 8.86], [3.45, 8.94, 8.53], [4.13, 1.79, 6.89], [6.17, 7.25, 6.11], [3.94, 7.03, 0.68], [3.22, 6.26, 7.13], [0.57, 0.29, 5.85], [0.41, 3.81, 4.8], [8.08, 6.37, 3.89], [2.9, 6.91, 5.71], [2.43, 5.47, 7.97], [6.46, 5.33, 8.81], [9.0, 0.74, 6.61], [3.87, 8.98, 3.58], [5.6, 5.24, 7.57], [3.77, 1.79, 2.82], [2.62, 9.09, 4.27], [3.01, 7.93, 0.03], [2.24, 2.92, 6.01], [8.37, 4.2, 7.25], [5.43, 7.65, 7.4], [3.72, 5.87, 1.37], [7.43, 0.71, 8.4], [5.18, 2.84, 7.1], [6.75, 6.63, 9.29], [0.2, 4.19, 7.78], [7.08, 2.88, 0.16], [7.58, 7.86, 1.66], [4.54, 7.79, 3.37], [9.38, 5.97, 3.5], [4.48, 0.64, 2.98], [1.77, 2.82, 2.35], [2.76, 3.62, 1.83], [1.25, 5.5, 1.27], [4.9, 3.95, 7.73], [2.95, 1.71, 7.74], [7.7, 2.8, 7.09], [7.31, 9.04, 0.89], [5.28, 3.96, 4.37], [2.36, 1.73, 3.03], [0.09, 8.79, 8.35], [2.3, 8.17, 5.36], [0.43, 6.58, 7.37], [4.9, 0.54, 6.83], [0.88, 2.92, 8.15], [1.0, 5.38, 7.74], [7.37, 4.39, 2.6], [0.75, 9.06, 0.25], [0.8, 6.31, 2.47], [2.99, 4.69, 9.08], [4.04, 3.14, 2.32], [4.51, 8.88, 7.54], [7.35, 6.57, 1.09], [7.27, 2.18, 1.42], [6.83, 9.04, 9.1], [7.51, 0.79, 1.65], [1.73, 8.01, 0.58], [4.0, 3.74, 5.03], [9.14, 4.71, 4.12], [4.62, 5.54, 2.53], [1.24, 6.97, 1.41], [6.32, 2.46, 6.26], [0.69, 2.04, 9.2], [6.73, 8.14, 5.17], [1.95, 2.57, 7.32], [7.38, 5.1, 1.41], [7.28, 2.95, 2.63], [4.61, 6.4, 7.51], [1.86, 0.81, 3.97]], "H": [[0.44, 5.04, 0.7], [9.36, 2.17, 0.41], [0.71, 3.02, 2.29], [8.2, 7.5, 6.6], [5.61, 5.93, 2.29], [4.89, 7.51, 0.86], [5.46, 0.54, 2.58], [0.06, 9.22, 1.07], [4.33, 3.17, 0.14], [5.42, 7.88, 2.75]]}}, "density": {"method": "It's an input.", "g_per_cm3": 2.36}, "pressure": {"method": "The static pressure at that density, in r²SCAN+rVV10 by our DFT code.", "known_error": "It was within 1.5 GPa of VASP's in 19 films. It depends on the quench, and isn't a prediction of a deposited film's stress.", "gpa": 4.4}, "thermal_conductivity": {"method": "Calculated by the harmonic theory of Allen and Feldman, in r²SCAN+rVV10 without spin, by our plane-wave PAW DFT code. That relaxed the cell's atoms again at its volume, to 0.003 eV/Å, and found its force constants by perturbation theory, at 500 eV and the k-point (¼, ¼, ¼). They were interpolated to 4×4×4 wavevectors. The long-ranged forces of the Born charges are left out in this cell, where the filled and empty levels at that k-point, which may be a defect's, lie within 0.5 eV, and the levels there are smeared by 0.05 eV. A mode's diffusivity sums its couplings to the others by the heat flux, and we gave that sum's delta function a Gaussian's standard deviation of 2.6 meV, which is four spacings of the lower half of the modes. The modes have Bose–Einstein statistics, and the structure is frozen at every temperature. Anharmonicity, the long free paths of sound waves, any electrons' heat and a film's interfaces are left out.", "known_error": "It failed its check, and can read far too low. For 17 films of silicon nitride, silicon and carbon at room temperature, it gave a median 0.7 of the measured value, and 0.4 to 1.0 for eight in ten. It told them apart no better than one constant does. Hydrogenated silicon came out at a third of the measured value, and a bulk diamond-like carbon at under a tenth. Three carbon films read 0.8 to 1.5 at room temperature, and 0.4 to 0.9 at 100 K.", "cautions": ["Some of these results are doubtful; see the notes after them."], "at_300_k_w_per_m_k": 1.81, "along_x_y_and_z_at_300_k_w_per_m_k": [1.14, 2.79, 1.49], "by_temperature_w_per_m_k": {"100 K": 0.447, "150 K": 0.825, "200 K": 1.19, "250 K": 1.53, "300 K": 1.81, "400 K": 2.24, "500 K": 2.53, "600 K": 2.73}, "notes_on_the_results": {"cautions": ["In this cell, halving or doubling the Gaussian changes the value at 100 K by 18%."]}}, "notes_on_the_results": {"remarks": ["2 of the 6 melts ended with crystallites or stacked layers, and are left out."]}, "run_times": ["r²SCAN+rVV10 relaxation, perturbation theory and Allen–Feldman sums in our DFT code (110 atoms): 414 s on 16 vCPUs (AMD EPYC)."]}